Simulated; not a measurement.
{"property": "adsorption energy", "adsorbate": "Al(OMe)3", "adsorbate_name": "trimethoxoaluminium", "adsorbate_formula": "C3H9AlO3", "surface": "bare Cu(111)", "series": ["Adsorption of compounds of Al on bare Cu(111), changing the ligands", "Adsorption of the compounds M(OMe)3 on bare Cu(111), changing the central atom M", "Adsorption of Al(OMe)3 on the metals, nitrides and oxides that meet in selective deposition, changing the surface"], "definition": "The energy of the slab with one adsorbate, less those of the relaxed clean slab and the free adsorbate, so that a negative one means binding. It has no zero-point, thermal or spin–orbit term.", "method": "Plane-wave PAW DFT, with a dipole correction and Gaussian smearing of 0.2 eV, extrapolated to none. r²SCAN+rVV10 relaxed the slabs at a cutoff of 570 eV with a shifted 2×2 mesh, and their energies are single points with a shifted 4×4 mesh. rev-vdW-DF2 and vdW-DF2 each relaxed the lowest structure and its references again, with no search of its own (so a looser form may be lower in it) and with the slab scaled to its own lattice, at 510 eV (570 for vdW-DF2). The free adsorbate is in a box, at Γ with 0.01 eV of smearing, relaxed from a conformer that the learned potential OrbMol chose. The DFT code's cutoffs are the middle of a smooth edge, and its single points have its search for lower electronic states. The slab's runs have no spin.", "slab": "The slab was cut from the bulk crystal, with 4 atomic layers. The lowest 2 are held at the bulk's places. Its cell has 64 Cu, and one adsorbate on one side, which is 1.14 per nm².", "search": "The learned potential PET-MAD with D3 and another learned potential proposed poses from 240 starts and 48 further moves. DFT took a few steps in 9 trials, and went on to relax 4. The search was for the whole molecule, and didn't look for its reactions, whose products may lie much lower. Starts were put in contact, so a barrier may lie between the gas and a structure here.", "known_errors": "Against 16 measured energies of NH₃ and small organic molecules on Cu, Ag, Au and Pt, r²SCAN+rVV10 failed our check. It missed them by 0.22 eV on average (31% of their mean), always binding too strongly, and changes between like cases by 0.22 eV (42%). The other methods' errors in the energies were 11% in rev-vdW-DF2, 34% in vdW-DF2 and 55% in RPBE (4 cases). None of those adsorbates had Al. Against the RPA on its own structures, on Cu, Ru, Mo and TiN, r²SCAN+rVV10 bound molecules more strongly by 0.42 eV on average (44%, in 38 cases), and atoms and radicals by 0.45 eV (12%, in 17). rev-vdW-DF2 did so by 21% and 13%. In 70 random cases, two searches that were at least as thorough as this one differed by over 0.05 eV in five (by up to 1.2 eV, or about 50%), and in a sixth only one of them found a minimum with the molecule whole. So a lower structure is missed in a few per cent or more. In 25 cases, 1.3 to 2 times the area moved the energy by 0.02 eV on average (1%), and 0.19 at most. On ten metallic faces two more held layers moved CO's and O's energies by 0.06 eV on average (2%), and by 0.13 at most.", "notes": ["The energies count from a single molecule, but its vapour can be largely dimers or larger clusters, from which it would bind less strongly."], "adsorption_energy_eV": {"r²SCAN+rVV10": -1.81, "rev-vdW-DF2": -1.4, "vdW-DF2": -0.86}, "agreement": "The 3 functionals agree on the sign. They span 0.95 eV, or 52% of r²SCAN+rVV10's value.", "log10_of_the_desorption_rate_per_s": {"about": "Only an estimate, which takes the binding energy for the barrier. Its prefactor of 1e16 per second is assumed, and could be off by two or three powers of ten. Each 0.1 eV of error in the energy is about another, and r²SCAN+rVV10 mostly binds too strongly, so the true rate is probably higher, and may lie outside the range. A reaction may come first.", "150 °C": {"r²SCAN+rVV10": -6, "range_over_the_functionals": [-6, 6]}, "300 °C": {"r²SCAN+rVV10": 0, "range_over_the_functionals": [0, 8]}}, "in_r²SCAN+rVV10": {"geometry": {"about": "A bond here is a distance within 0.4 Å of the sum of two covalent radii, or 0.3 Å with H.", "binding": "Its Al is bonded to 1 Cu of the surface; 2 of its O are each bonded to 1 Cu of the surface.", "bonds_to_the_surface": {"adsorbate Al (which had bonds to 3 O) to surface Cu": {"ang": [2.46], "bond_index_ICOBI": [0.37]}, "adsorbate O (which had bonds to 1 C and 1 Al) to surface Cu": {"ang": [2.06, 2.1], "bond_index_ICOBI": [0.14, 0.14]}}, "height_of_its_lowest_O_over_the_outermost_Cu_ang": 2.13, "its_most_changed_bonds_free_and_adsorbed_ang": {"Al–O": [[1.678, 1.771], [1.679, 1.767], [1.678, 1.698]], "C–O": [[1.409, 1.426], [1.409, 1.422], [1.409, 1.401]], "C–H": [[1.093, 1.103], [1.093, 1.097], [1.093, 1.097], [1.093, 1.095]]}, "largest_move_in_the_slab_but_for_H_ang": {"Cu": 0.14}, "shortest_distance_to_its_periodic_images_ang": 4.03}, "parts_of_the_energy_eV": {"straining_the_slab": 0.11, "straining_the_adsorbate": 1.12, "between_its_periodic_images_without_the_slab": -0.02, "joining_the_two_in_those_shapes": -3.02}, "rVV10's_term_within_the_whole_eV": -0.6, "bader_charges_e": {"net_on_the_adsorbate's_atoms": 0.02, "at_its_closest_bonds_before_and_after": {"adsorbate Al (which had bonds to 3 O)": [2.55, 2.47], "adsorbate O (which had bonds to 1 C and 1 Al)": [-1.43, -1.35], "surface Cu": [-0.03, -0.48]}}, "dipole_of_the_free_adsorbate_debye": 0.01, "work_function_clean_and_covered_eV": [4.93, 4.44], "d_band_centre_of_the_clean_site_from_the_fermi_level_eV": {"Cu": -2.61}, "other_relaxed_structures": [{"binding": "Its Al is bonded to 1 Cu of the surface; 2 of its O are each bonded to 1 Cu of the surface.", "closest_bonds": ["adsorbate Al (which had bonds to 3 O) to surface Cu, 2.49 Å", "adsorbate O (which had bonds to 1 C and 1 Al) to surface Cu, 2.08 Å"], "energy_from_the_same_zero_eV": -1.77}], "structure": {"about": "In Å, from the slab's nearest atom, with z along the outward normal.", "cell_ang": [[10.07, 0.0, 0.0], [-5.035, 8.721, 0.0], [0.0, 0.0, 27.0]], "adsorbate": ["Al 1.72 0.43 2.10", "C 3.59 -1.20 3.49", "O 2.81 -0.05 3.31", "H 2.98 -2.10 3.61", "H 4.26 -1.37 2.63", "H 4.21 -1.08 4.38", "C -0.98 0.05 2.91", "O 0.10 -0.29 2.04", "H -1.21 1.12 2.86", "H -0.73 -0.23 3.94", "H -1.87 -0.51 2.60", "C 2.11 3.15 2.88", "O 1.40 2.17 2.14", "H 1.67 4.14 2.69", "H 3.17 3.19 2.58", "H 2.06 2.93 3.95"], "nearest_atoms_of_the_slab": ["Cu 0.00 0.00 0.00", "Cu 1.30 2.24 0.05", "Cu 2.59 0.00 -0.16", "Cu -2.52 0.03 -0.11", "Cu 3.81 -2.15 -0.07", "Cu 3.84 2.20 -0.10", "Cu 2.56 4.41 -0.11", "Cu 1.32 -2.17 -0.09", "Cu 5.07 0.03 -0.09", "Cu -1.24 -2.17 -0.11", "Cu -1.25 2.23 -0.11", "Cu 0.02 4.41 -0.10", "Cu 6.32 -2.15 -0.09", "Cu 5.07 4.39 -0.10"]}}, "as_the_other_functionals_relaxed_it": {"rev-vdW-DF2": {"lattice_longer_by_percent": 1.3, "bond_from_its_Al_to_Cu_ang": 2.48}, "vdW-DF2": {"lattice_longer_by_percent": 5.4, "bond_from_its_Al_to_Cu_ang": 2.59}}, "orbital_levels_from_the_vacuum_eV": {"about": "An empty level within 1.2 eV of the vacuum is left out.", "r²SCAN+rVV10": {"free_adsorbate": {"highest_filled": -6.68}}}, "runs_below": "They are those on the slab with its adsorbate, and any that ran out of memory. The references' had like inputs, and are left out with their warnings. The first steps were stopped after six on purpose, which the DFT code can call a failure.", "run_times": ["relaxations with a learned potential, and not DFT (80 atoms): 46 s on one shared H100.", "search for poses with the learned potential PET-MAD-S 1.6.0 and D3 (80 atoms): 898 s on 16 vCPUs (Intel Xeon).", "r²SCAN+rVV10 first steps from several poses in the DFT code, 3 runs (80 atoms): 240 to 1,297 s each on 8 vCPUs (AMD EPYC, Intel Xeon).", "r²SCAN+rVV10 relaxation, 4 runs (80 atoms): 96 to 1,407 s each on 8 vCPUs (AMD EPYC, Intel Xeon).", "r²SCAN+rVV10 single point, 3 runs (80 atoms): 436 to 735 s each on 16 vCPUs (AMD EPYC).", "rev-vdW-DF2 relaxation (80 atoms): 477 s on 8 vCPUs (AMD EPYC).", "rev-vdW-DF2 single point (80 atoms): 98 s on 16 vCPUs (Intel Xeon).", "vdW-DF2 relaxation (80 atoms): 775 s on 8 vCPUs (AMD EPYC).", "vdW-DF2 single point (80 atoms): 138 s on 16 vCPUs (AMD EPYC)."]}